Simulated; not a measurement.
{"formula": "PdAgAuSn2", "space_group": "P4/nmm", "property": "Mössbauer parameters", "of": {"nucleus": "119Sn"}, "method": {"name": "r²SCAN", "program": "dft", "known_error": "In our tests its isomer shifts missed 27 measured ones by 0.12 mm/s on average, and its splittings were typically a quarter off, and too large for tin(II)."}, "notes": ["The parameters are for atoms at rest. Velocities are for the γ ray of 23.87 keV. The splitting has the sign of eQVzz, for the excited level's tabulated quadrupole moment Q of −132 mb (Stone, IAEA, INDC(NDS)-0833, 2021). A site's number counts its element's sites in the structure's order.", "The isomer shift is against CaSnO₃ or SnO₂, from the density at the nucleus by a straight line that is fitted to the measured shifts of 27 sites. How well it ranks similar crystals hasn't been tested.", "Spin–orbit coupling is left out, which can move the gradients at and beside Au and Sn. In our tests it moved some heavy elements' by next to nothing, and Bi's in Bi₂Se₃ by over half."], "structure": {"origin_choice": 2, "cell": {"a": 3.878, "c": 13.419}, "sites": [["Pd", "2c", 0.25, 0.25, 0.4274], ["Ag", "2a", 0.75, 0.25, 0], ["Au", "2c", 0.25, 0.25, 0.8373], ["Sn", "2c", 0.25, 0.25, 0.2184], ["Sn", "2c", 0.25, 0.25, 0.6268]], "relaxed_in": "r²SCAN", "starting_structure": "a calculated one from the Alexandria database"}, "values": {"sites": {"Sn1": {"isomer_shift_mm_per_s": 2.47, "quadrupole_splitting_mm_per_s": 0.35, "Vzz_1e21_V_per_m2": -4.23, "asymmetry": 0, "Vzz_axis": "along c (towards a neighbouring Pd)"}, "Sn2": {"isomer_shift_mm_per_s": 2.15, "quadrupole_splitting_mm_per_s": 0.67, "Vzz_1e21_V_per_m2": -8.13, "asymmetry": 0, "Vzz_axis": "along c (along its bonds to Au and Pd)"}}, "mean_isomer_shift_mm_per_s": 2.31}, "ground_state": {"method": "r²SCAN", "program": "dft", "energy_above_hull_meV_per_atom": 115, "magnetic_order": "none"}, "notes_on_the_results": {"notes": ["By Löwdin's projections, Sn1's valence shell holds 1.69 s and 2.58 p electrons, of which the p orbital along the axis of Vzz holds 0.92 electrons, and the two across it 0.83 each on average; Sn2's valence shell holds 1.56 s and 2.54 p electrons, of which the p orbital along the axis of Vzz holds 0.94 electrons, and the two across it 0.80 each on average. These counts move charge from anions to cations, so they compare only between sites with like neighbours, and to about 0.03 electron. In our tests an imbalance of under 0.2 electron followed the gradient poorly. In a few test crystals an s electron was worth about +3.6 mm/s of shift, and a p electron −0.4."]}, "run_times": {"this_property": ["r²SCAN single point with electric field gradients, 2 runs (10 atoms): 11 s (972 k-points) and 15 s (1,936 k-points) on 16 vCPUs (AMD EPYC).", "r²SCAN single point (10 atoms, 486 k-points): 70 s on 4 vCPUs (Intel Xeon).", "Together these used 12 vCPU-minutes."]}}